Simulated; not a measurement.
{"formula": "SrGe2B2O8", "space_group": "Pnma", "property": "lattice thermal conductivity", "of": {"temperature_K": 600}, "method": {"name": "the phonons' Boltzmann equation with three-phonon, four-phonon and isotope scattering, and wave-like tunnelling between branches, on forces from r²SCAN", "program": "The DFT code, phono3py 4.13 and FourPhonon 1.3, with our own scripts for the force constants", "known_error": "In our test of r²SCAN near 300 K on 7 crystals with such strongly damped phonons, it was typically a factor of 1.4 from the measured value, and mostly too low."}, "notes": ["The conductivity is a mean over directions, for the perfect lattice as it is at 0 K, whether or not that survives to this temperature.", "The force constants were fitted to the forces in 36 randomly displaced supercells, with Born charges found by perturbation theory with r²SCAN.", "The strongest bonds set the cubic forces' share, which says little of a loosely held atom.", "The carriers' medians are weighted by the heat that each mode carries, and that of the free path needn't be the product of the other two. These medians follow whichever modes still carry the heat, so more scattering can raise them.", "Branches are counted from the lowest at each wavevector.", "The phonons' mesh has 75 wavevectors, and a listed mode's share of the heat is that of all its equivalent wavevectors together. The modes nearest Γ also stand for the longer waves that the mesh misses, so their shares, and those of the lowest frequencies, depend on the mesh. The four-phonon rates are sampled at random, so the lifetime and share of a mode that is scattered mostly that way can be far off.", "Tunnelling between branches is in the conductivity, and is left out of the shares of the heat and of the medians.", "An element's sites are numbered in the order in which the structure lists them.", "Wavevectors q are in the reciprocal axes of the conventional cell.", "The remaining notes are on the crystal's structure and ground state.", "The gap in r²SCAN is typically 20 to 30% too narrow, by our tests."], "caution": "Some of these results are doubtful; see the notes after them.", "values": {"conductivity_W_per_m_K": 2.0, "conductivity_by_axis_W_per_m_K": {"a": 2.0, "b": 2.2, "c": 1.7}, "isotopically_pure_conductivity_W_per_m_K": 2.0, "conductivity_in_100_nm_grains_W_per_m_K": 1.7, "conductivity_by_axis_within_one_100_nm_grain_W_per_m_K": {"a": 1.7, "b": 2.0, "c": 1.6}, "frequency_below_which_heat_is_carried_in_100_nm_grains_cm-1": {"50%": 61, "90%": 264}, "percent_of_heat_by_the_lowest_three_branches_in_100_nm_grains": 62, "lattice_thermal_diffusivity_mm2_per_s": 0.66, "isochoric_heat_capacity_MJ_per_m3_K": 3.0, "heat_carriers": {"median_free_path_nm": 14, "median_speed_km_per_s": 3.1, "median_lifetime_ps": 4.4, "percent_of_heat_capacity_that_carries_half_the_heat": 0.44}, "frequency_below_which_heat_is_carried_cm-1": {"50%": 55, "90%": 231}, "percent_of_heat_by_frequency_cm-1": {"0 to 50": 39, "50 to 100": 35, "100 to 150": 10, "150 to 200": 4, "200 to 250": 3, "250 to 300": 3, "300 to 350": 1, "350 to 400": 1, "over 400": 4}, "percent_of_heat_by_branch": {"1": 27, "2": 34, "3": 7, "4": 0, "5": 1, "6": 0, "7 to 156": 30}, "modes_that_carry_the_most_heat": [{"branch": 2, "at": "q = (1/5, 0, 0)", "equivalent_wavevectors": 2, "frequency_cm-1": 32, "speed_km_per_s": 3.9, "lifetime_ps": 26, "percent_of_heat": 8.2}, {"branch": 2, "at": "q = (1/5, 1/5, 0)", "equivalent_wavevectors": 4, "frequency_cm-1": 43, "speed_km_per_s": 3.5, "lifetime_ps": 9.0, "percent_of_heat": 4.4}, {"branch": 3, "at": "q = (1/5, 0, 0)", "equivalent_wavevectors": 2, "frequency_cm-1": 42, "speed_km_per_s": 4.9, "lifetime_ps": 8.6, "percent_of_heat": 4.2}, {"branch": 2, "at": "q = (0, 0, 1/3)", "equivalent_wavevectors": 2, "frequency_cm-1": 46, "speed_km_per_s": 3.3, "lifetime_ps": 9.9, "percent_of_heat": 4.0}, {"branch": 1, "at": "q = (0, 1/5, 1/3)", "equivalent_wavevectors": 4, "frequency_cm-1": 53, "speed_km_per_s": 3.1, "lifetime_ps": 7.3, "percent_of_heat": 3.7}, {"branch": 1, "at": "q = (1/5, 0, 0)", "equivalent_wavevectors": 2, "frequency_cm-1": 27, "speed_km_per_s": 3.3, "lifetime_ps": 16, "percent_of_heat": 3.6}, {"branch": 2, "at": "q = (0, 1/5, 0)", "equivalent_wavevectors": 2, "frequency_cm-1": 30, "speed_km_per_s": 3.6, "lifetime_ps": 12, "percent_of_heat": 3.3}, {"branch": 1, "at": "q = (0, 1/5, 0)", "equivalent_wavevectors": 2, "frequency_cm-1": 28, "speed_km_per_s": 3.1, "lifetime_ps": 15, "percent_of_heat": 3.2}], "heat_capacity_weighted_anharmonic_linewidth_percent_of_frequency": 4.3, "cubic_forces_at_classical_thermal_displacements_percent_of_harmonic": 19, "four_phonon_percent_of_heat_carrying_phonons_scattering": 21, "tunnelling_percent_of_conductivity": 36}, "structure": {"cell": {"a": 8.271, "b": 8.116, "c": 9.175}, "sites": [["Sr", "4c", 0.1117, 0.25, 0.0702], ["Ge", "8d", 0.052, 0.0528, 0.6898], ["B", "8d", 0.2408, 0.0859, 0.4183], ["O", "4c", 0.3075, 0.25, 0.4357], ["O", "4c", 0.4697, 0.25, 0.8288], ["O", "8d", 0.108, 0.0862, 0.3145], ["O", "8d", 0.1246, 0.0267, 0.8674], ["O", "8d", 0.1951, 0.0038, 0.558]], "relaxed_in": "r²SCAN", "starting_structure": "a measured one from the Crystallography Open Database"}, "ground_state": {"method": "r²SCAN", "program": "dft", "energy_above_hull_meV_per_atom": 6, "magnetic_order": "none"}, "notes_on_the_results": {"notes": ["The conductivity would be 20% higher without four-phonon scattering, and unchanged in the relaxation-time approximation.", "Our own correction for the longest sound waves, which phono3py's mesh samples poorly, gives 12% of the conductivity.", "The grains' walls are taken to scatter every phonon. The conductivity in grains includes 0.71 W/(m K) of tunnelling, which was calculated again with the walls' scattering added to the modes' widths. The values by axis within one grain include tunnelling.", "Tunnelling isn't calculated again for the mean values without four-phonon scattering and with one isotope of each element, but is held at 0.71 W/(m K).", "By the fitted force constants, the lowest optical mode at Γ is 71 cm⁻¹, with 57% of its kinetic energy on O (22% on O5 and 20% on O1) and 36% on Sr; and the lowest mode of the waves that double the cell, at q = (0, 1/2, 0), is 59 cm⁻¹, moving the atoms mostly along a, with 39% of its kinetic energy on O (15% on O4 and 10% on O3), 31% on Ge and 24% on Sr. A mode can be low because its atoms are heavy, so these shares needn't show which atom is held most loosely.", "At 600 K its phonons are strongly damped. Heat then also shifts their frequencies, which is left out, and can change the value by a third or more.", "A separate calculation of its harmonic spectrum, by frozen waves, found no imaginary mode at its own wavevectors."]}, "run_times": {"this_property": ["Drawing of randomly displaced supercells: 6 s on 4 vCPUs (AMD EPYC).", "r²SCAN single point, 40 runs: from 13 s (156 atoms, 2 k-points) to 70 s (260 atoms, 3 k-points) on 16 vCPUs (AMD EPYC), summing to 20 min.", "r²SCAN DFPT permittivity and Born charges with their ground state (52 atoms, 3×3×3 k-mesh, further k-points of its own for the field's response): 41 s on 16 vCPUs (AMD EPYC).", "phono3py and FourPhonon, phonon Boltzmann transport with three-phonon scattering and randomly sampled four-phonon processes, after a fit of force constants to given forces (52 atoms, 75 three-phonon q-points): 9.0 min on 16 vCPUs (AMD EPYC).", "Together these used 7.8 vCPU-hours."]}}